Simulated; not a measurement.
{"formula": "AuSnSe", "space_group": "Pnma", "property": "optical response and colour of a metal", "method": {"name": "r²SCAN+rVV10", "program": "dft", "known_error": "In our tests on 21 metals, its reflectance near 633 nm missed the measured one by 4 percentage points in the median, but by 19 to 28 in copper, TiN and AuAl₂, and in an earlier test by 38 in VN."}, "notes": ["The spectrum is that of independent particles, without local fields or spin–orbit coupling. The free electrons' damping isn't calculated, but taken as 0.1 eV. The transitions between bands are smeared by 0.1 eV, and their lifetimes, which would smooth peaks and dips, are left out.", "A reflectance is a flat surface's at normal incidence, and the colour is that of its mirror reflection in daylight. They and ε are means over polarisations. The film is free-standing and has that mean ε, and the sunlight is AM1.5G. The sphere is far smaller than the wavelength, and a value for a range is a mean over photon energy. The dip is the lowest clear local minimum from 390 to 750 nm, and its place is only rough.", "r²SCAN+rVV10 puts the filled d bands of Au too high, so any transitions from them begin too low, in a true metal by some tenths of an eV.", "The lowest plasmon is taken as the first energy at which ε₁ rises through zero with an ε₂ under 2, or under 5 if that zero is sharp. The strongest peak of energy loss can lie far higher. Over 8 eV ε₁ often grazes zero, so the plasmon can be many eV wide, and another zero could have counted. Its energy hasn't been tested against measurement."], "values": {"unscreened_plasma_energy_of_free_electrons_eV": 3.54, "least_unscreened_plasma_energy_over_polarisations_eV": 2.37, "polarisation_of_plasmon_and_onset": "along a", "lowest_plasmon_eV": 14.66, "interband_onset_eV": null, "reflectance_percent": {"450 nm": 51, "550 nm": 50, "633 nm": 53, "650 nm": 53}, "permittivity_at_633_nm": {"ε1": 5.7, "ε2": 22}, "dip_in_reflectance": {"wavelength_nm": 510, "reflectance_percent": 47}, "interband_ε2": {"0.5 eV": 19, "0.75 eV": 21, "1 eV": 26, "1.25 eV": 25, "1.5 eV": 21, "2 eV": 22, "3 eV": 20, "5 eV": 5.8}, "colour_CIELAB": {"L*": 76, "a*": 4, "b*": 0, "C*": 4}, "sunlight_absorbed_by_an_opaque_piece_percent": 46, "daylight_through_a_10_nm_film_percent": 24, "width_of_hyperbolic_range_eV": 0.0, "absorption_of_a_small_sphere_in_water_um2_per_um3": {"400 to 700 nm": 13, "700 to 1350 nm": 4.4}, "mean_interband_ε2_from_800_to_2500_nm": 23}, "structure": {"cell": {"a": 7.016, "b": 5.961, "c": 6.92}, "sites": [["Au", "4c", 0.0022, 0.25, 0.0029], ["Sn", "4c", 0.1468, 0.25, 0.6441], ["Se", "4c", 0.368, 0.25, 0.1325]], "relaxed_in": "r²SCAN+rVV10", "starting_structure": "a calculated one from the Alexandria database"}, "ground_state": {"method": "r²SCAN+rVV10", "program": "dft", "energy_above_hull_meV_per_atom": 80, "magnetic_order": "none"}, "notes_on_the_results": {"notes": ["The free electrons' plasma energy is 3.54 eV (4.5 along a, 2.4 along b and 3.5 along c). The plasmon is given for light polarised along a, where the crystal conducts best. That polarisation's ε₁ first rises through zero at 0.75 eV, but with an ε₂ of 34 that is too damped to count as a plasmon. The lowest zero that is sharp, or has little loss, is the plasmon at 14.66 eV.", "Up to 8 eV, the mean ε₂ of the transitions between bands has local peaks of 27 at 1.1 eV and 20 at 2.8 eV. For light polarised along a, the ε₂ of the transitions between bands is already over 1 at 0.3 eV, the lowest energy that is looked at, so no onset is given. A clear window, in which it stays under 1 just above the plasmon, is looked for only where the plasmon lies under 5 eV.", "At 633 nm, by axis, ε is −2.8 + 15i along a, 16 + 31i along b and 3.5 + 19i along c. Depending on the polarisation, it reflects 53% along a, 56% along b and 50% along c, a contrast of 6 points.", "The absorption of a small sphere of it in water has no strong, clear peak between 0.5 and 5 eV, but rises to 101 μm² per μm³ by 5 eV. The sphere's plasmon needs ε₁ near −3.5 and a small ε₂.", "From 1.01 eV to 2.30 eV, ε₁ is negative for one polarisation and positive for another, and that is the widest of several such stretches. But to count as hyperbolic it has to be larger in size than ε₂ in both, and no such range is 0.05 eV wide. Within that stretch it comes nearest at 1.44 eV, where ε is −9.6 + 21i along a, 23 + 18i along b and 3.7 + 28i along c."]}, "run_times": {"this_property": ["r²SCAN+rVV10 single point with independent-particle optics (12 atoms, 200 k-points, 100-point k-mesh for the optics, 181 bands, k·p interpolation between the k-points): 25 s on 16 vCPUs (AMD EPYC)."]}}